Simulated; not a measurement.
{"material": "amorphous Ta₇₅Ti₁₄Hf₁₁ oxide", "nominal_atomic_percent": {"Hf": 3.26, "O": 70.37, "Ta": 22.22, "Ti": 4.15}, "how_its_cells_were_made": "The learned potential PET-MAD-S 1.6 cooled 6 melts of about 99 atoms (starting temperature 4100 to 4500 K) at 91 to 98 K/ps, with its pressure corrected to DFT's, to 45% of their starting temperature, and then to 300 K in a few ps. VASP, in r²SCAN+rVV10 without spin, then relaxed each glass's atoms and volume at 0 K. Springs kept the hot anions from pairing. So fast a quench leaves more disorder than a real glass has, and the composition may really crystallise or unmix.", "cell": "Number 5 of 6. One cell's values scatter about the glass's.", "atoms_in_the_cell": {"Hf": 3, "O": 69, "Ta": 22, "Ti": 4}, "structure": {"method": "A learned potential's quench, last relaxed in r²SCAN+rVV10 by our DFT code.", "cubic_cell_side_angstrom": 10.739, "positions_angstrom": {"Hf": [[8.95, 0.66, 7.79], [6.3, 10.22, 2.1], [8.37, 2.55, 0.07]], "O": [[2.77, 9.64, 1.25], [9.9, 2.05, 6.7], [0.04, 4.77, 2.41], [10.68, 10.41, 7.71], [7.81, 3.36, 1.82], [1.0, 9.67, 3.43], [5.95, 8.16, 7.35], [10.72, 7.53, 3.89], [4.0, 1.02, 10.18], [3.14, 4.31, 5.12], [5.66, 4.54, 7.17], [7.46, 1.83, 8.73], [1.06, 4.05, 6.99], [7.11, 10.19, 9.05], [9.59, 7.67, 1.69], [8.12, 9.79, 6.74], [10.63, 10.06, 1.16], [4.55, 0.57, 2.39], [9.79, 2.73, 3.81], [4.09, 6.53, 6.41], [7.21, 4.02, 9.92], [9.65, 3.4, 9.26], [8.4, 5.74, 3.2], [1.33, 7.03, 0.69], [5.38, 5.62, 3.74], [3.84, 5.84, 1.39], [4.97, 2.29, 5.7], [9.62, 7.6, 6.38], [3.37, 1.03, 4.42], [7.4, 6.33, 8.11], [5.18, 2.02, 8.39], [6.16, 9.72, 4.21], [2.59, 6.51, 3.68], [3.33, 9.01, 3.84], [6.82, 1.25, 0.51], [3.61, 9.65, 8.38], [2.41, 1.1, 7.14], [1.01, 4.81, 10.6], [9.74, 5.02, 5.42], [10.25, 5.74, 8.38], [5.36, 9.9, 0.1], [1.84, 9.25, 5.99], [2.4, 3.76, 2.51], [9.22, 8.27, 9.01], [1.54, 1.24, 1.99], [1.42, 6.7, 6.01], [6.63, 7.68, 10.19], [3.82, 7.59, 10.33], [7.24, 6.53, 5.38], [3.66, 4.12, 10.2], [1.32, 8.24, 8.44], [9.6, 0.89, 9.89], [10.32, 2.4, 1.08], [8.06, 3.86, 7.24], [2.34, 5.7, 8.62], [1.52, 2.48, 9.45], [6.43, 5.59, 1.34], [3.33, 3.48, 7.47], [6.88, 1.12, 3.49], [1.71, 10.6, 9.8], [5.08, 3.34, 2.97], [8.21, 9.95, 1.89], [5.69, 8.25, 2.13], [9.39, 10.74, 4.11], [8.42, 8.51, 4.14], [7.53, 1.41, 6.11], [1.38, 2.5, 4.59], [9.12, 5.59, 10.66], [7.3, 3.65, 4.74]], "Ta": [[9.08, 6.75, 4.75], [9.76, 9.3, 2.8], [5.48, 7.05, 0.82], [1.75, 10.0, 7.7], [3.57, 9.73, 10.25], [1.77, 8.06, 4.5], [7.37, 8.39, 8.62], [3.42, 2.64, 9.18], [2.76, 10.54, 2.91], [2.64, 5.95, 10.57], [6.42, 2.79, 7.07], [2.83, 2.33, 5.76], [5.99, 6.37, 6.68], [0.55, 4.12, 8.81], [2.58, 5.43, 6.7], [9.09, 3.27, 5.47], [10.39, 6.09, 1.13], [0.66, 2.94, 2.76], [3.66, 5.01, 3.28], [6.96, 4.54, 2.96], [0.43, 0.75, 0.23], [7.72, 10.37, 4.94]], "Ti": [[8.34, 4.93, 8.97], [5.22, 1.75, 3.8], [10.48, 7.52, 7.95], [6.01, 0.79, 9.74]]}}, "density": {"method": "The volume that VASP's r²SCAN+rVV10 gave after the learned potential's quench.", "known_error": "It was 4% from the measured density (root mean square) in 45 oxide glasses and dense films.", "g_per_cm3": 7.79}, "thermal_conductivity": {"method": "Calculated by the harmonic theory of Allen and Feldman, in r²SCAN+rVV10 without spin, by our plane-wave PAW DFT code. That relaxed the cell's atoms again at its volume, to 0.003 eV/Å, and found its force constants by perturbation theory, at 500 eV and Γ. They were interpolated to 4×4×4 wavevectors, with the long-ranged forces of the Born charges. A mode's diffusivity sums its couplings to the others by the heat flux, and we gave that sum's delta function a Gaussian's standard deviation of 1.1 meV, which is four spacings of the lower half of the modes. The modes have Bose–Einstein statistics, and the structure is frozen at every temperature. Anharmonicity, the long free paths of sound waves, any electrons' heat and a film's interfaces are left out.", "known_error": "It usually reads low, and it failed its check on films. For about 55 bulk oxide glasses at room temperature, it gave a median 0.8 of the measured value, and 0.65 to 1.1 for eight in ten. About a quarter of those were measured as diffusivities, which we multiplied by our own heat capacities. For 19 oxide and nitride films the median was 0.8 too, but that range was 0.5 to 1.6, and it predicted the changes between one laboratory's films no better than assuming none. In–Zn and In–Ga–Zn oxides read 0.45 to 0.75, and no oxide of Hf or Zr could be checked. Other temperatures are nearly unchecked, and the cold values can be much lower still, as Si₃N₄'s was at 100 K.", "at_300_k_w_per_m_k": 0.791, "along_x_y_and_z_at_300_k_w_per_m_k": [0.786, 0.806, 0.78], "by_temperature_w_per_m_k": {"100 K": 0.4, "150 K": 0.546, "200 K": 0.653, "250 K": 0.732, "300 K": 0.791, "400 K": 0.866, "500 K": 0.91, "600 K": 0.937}}, "dielectric_response": {"method": "Perturbation theory in r²SCAN+rVV10 by our DFT code, on a shifted 2×2×2 mesh, with the ions' part from the harmonic modes at Γ. One soft mode can dominate that part in a cell.", "known_error": "These weren't themselves checked against measurements. In 356 oxide cells both constants were a median 2% above those of a method in VASP, whose static constant erred by about 25% against measured oxides. That one was 1.6 to 1.8 times too high for five of nine films with much La or Zr, and only 0.4 to 0.6 of the four highest measured constants, those of Nb₂O₅, SrTa₂O₆, LaLuO₃ and a bismuth borate.", "electronic_dielectric_constant": 4.72, "static_dielectric_constant": 25.3, "mean_born_charges_e": {"Hf": 5.5, "O": -2.55, "Ta": 6.41, "Ti": 4.63}}, "run_times": ["r²SCAN+rVV10 relaxation, perturbation theory with a field and Allen–Feldman sums in our DFT code (98 atoms): 632 s on 16 vCPUs (AMD EPYC)."]}